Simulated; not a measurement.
{"formula": "ErVO4", "space_group": "I4_1/amd", "property": "the elastic constants, and the bulk, shear and Young's moduli", "method": {"name": "small strains, starting from the crystal as relaxed in LDA", "program": "our DFT code", "run_in": "LDA", "as_run": ["Our DFT code strained the relaxed crystal, in LDA."], "in_general": "The cell is strained slightly along each independent direction, its atoms are relaxed, and the elastic constants are read from the stresses, in the ground state's own method and magnetic order. The moduli are Hill's means for a dense polycrystal at 0 K. They say how a perfect crystal gives at first, and nothing of when it yields or breaks. Our DFT code, VASP or ABINIT gives the forces and stresses, and our own scripts fit the constants to them. Outside our DFT code they also relax the atoms, and they correct VASP's stress for its cutoff.", "caveats": ["Our PAW files hold the 4f electrons of Er in the core, as those of a trivalent ion, so its 4f moments and levels are left out unless a method treats that shell by name."]}, "notes": ["Our DFT code strained the relaxed crystal, in LDA."], "caution": "Some of these results are doubtful; see the notes after them.", "structure": {"origin_choice": 2, "cell": {"a": 6.974, "c": 6.136}, "sites": [["Er", "4a", 0, 0.75, 0.125], ["V", "4b", 0, 0.25, 0.375], ["O", "16h", 0, 0.0637, 0.1978]], "relaxed_in": "LDA", "starting_structure": "a measured one from the Crystallography Open Database"}, "values": {"bulk_modulus_in_GPa": 162, "shear_modulus_in_GPa": 58, "Young's_modulus_in_GPa": 155}, "notes_on_the_results": {"notes": ["Elastic constants in GPa (atoms relaxed under strains of about 1%, x along a and y in the plane of a and b): C₁₁ = 296, C₁₂ = 63.1, C₁₃ = 99.5, C₃₃ = 358, C₄₄ = 49.5, C₆₆ = 19.4.", "A polycrystal, by Hill's mean: bulk modulus 162 GPa, shear modulus 57.7 GPa, Young's modulus 155 GPa, Poisson's ratio 0.34. The crystal is so anisotropic that the mean is only a rough guide, since Reuss's and Voigt's bounds put the shear modulus between 45.7 and 69.6 GPa."]}, "run_times": {"this_calculation": ["Our DFT code, LDA relaxation in a fixed cell for the elastic constants, 4 runs (12 atoms, 5×5×5 k-mesh): from 9 s (4 steps) to 34 s (6 steps) on 4 vCPUs, summing to 93 s."]}}